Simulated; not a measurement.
{"formula": "NaHoSe2", "space_group": "R-3m", "property": "orbital make-up of the electronic states", "method": {"name": "r²SCAN+rVV10, with Löwdin's projections of the states", "program": "our DFT code", "known_error": "In our tests on 61 crystals, our DFT code and VASP agreed within 0.05 eV on a centre and 1 point on a share nine times in ten, but another choice of orbitals often changes a share by 10 to 60% of itself, and typically moves a centre by 0.1 eV, or by 0.3 for an early metal's d and 0.7 for a metal's p."}, "notes": ["Our DFT code projects the states on free atoms' orbitals, made orthogonal by Löwdin's method, and our own script averages over energy, so counts and shares are approximate.", "A shell's centre is the mean energy of the middle 80% of its filled states, over all its element's atoms, and its marks are the means around their 10% and 90% points. Its count includes its share of the bonds, so a formally empty shell has one too.", "Energies are from the valence-band top, and states are counted down to −17 eV. A shell may have gaps between its marks, so its centre is a mean and needn't be a level. Weight in a distant band can pull a mark far out, and the centre too.", "The shares of the highest filled and the lowest empty state are means over any states that are degenerate with them. Those within 0.3 eV can differ, since a flatter band nearby can outweigh that state.", "The rest of the states lies in shells that aren't named, such as most elements' outer s, or in no orbital, as between the atoms. Most metals' empty p shells aren't projected on, so their neighbours' counts and shares take in part of that weight.", "The d shell of Ho is wide enough to take in part of the neighbours' states, so its weight in the filled states can be too high.", "These states are calculated without spin–orbit coupling, which would split Se 4p.", "The remaining notes are on the crystal's structure and ground state.", "Ho is calculated as trivalent, with its 4f electrons held in the core, so their moment and levels are left out. Its PAW file is pslibrary's, regenerated with an added f projector that was set by agreement with VASP.", "The gap in r²SCAN+rVV10 is usually too narrow, but the 4f levels that are left out, above all Pr's and Tb's, can really lie inside a wide gap, and make the real one narrower still."], "structure": {"cell": {"a": 4.085, "c": 20.578}, "sites": [["Na", "3a", 0, 0, 0], ["Ho", "3b", 0, 0, 0.5], ["Se", "6c", 0, 0, 0.2439]], "relaxed_in": "r²SCAN+rVV10", "starting_structure": "a calculated one from the Materials Project"}, "values": {"filled_shells": {"Ho 5d": {"electrons_per_atom": 1.8, "centre_eV": null, "lower_mark_eV": null, "upper_mark_eV": -1.2}, "Se 4p": {"electrons_per_atom": 4.9, "centre_eV": -1.75, "lower_mark_eV": -3.0, "upper_mark_eV": -0.7}}, "shares_within_0.3_eV_of_the_valence_band_top_percent": {"Se 4p": 96, "Ho 5d": 2, "the rest": 1}, "shares_within_0.3_eV_of_the_conduction_band_bottom_percent": {"Ho 5d": 80, "Se 4p": 9, "the rest": 11}, "shares_of_the_highest_filled_state_percent": {"Se 4p": 99, "the rest": 1}, "shares_of_the_lowest_empty_state_percent": {"Ho 5d": 82, "Se 4p": 8, "the rest": 11}}, "ground_state": {"method": "r²SCAN+rVV10", "program": "our DFT code", "energy_above_hull_meV_per_atom": 0, "magnetic_order_without_4f_moments": "none"}, "notes_on_the_results": {"notes": ["Part of Ho 5d lies far down, among the s bands, which pull its lower mark down to −11.1 eV, and can pull its centre too, which comes out at −2.93 eV, so neither is given as a value."]}, "run_times": {"this_property": ["Our DFT code, r²SCAN+rVV10 single point with density of states (4 atoms, 7×7×7 k-mesh, 16×16×16 k-mesh for the density of states): 11 s on 16 vCPUs (AMD EPYC)."]}}